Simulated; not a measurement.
{"formula": "Ti5NbIr2", "space_group": "P-4m2", "property": "Mössbauer parameters", "of": {"nucleus": "193Ir"}, "method": {"name": "r²SCAN", "program": "dft", "known_error": "These runs use the DFT code's usual PAW data, as the ground state did."}, "notes": ["The hyperfine field rests on the calculated magnetic order, leaves out its orbital and dipolar parts, which can be as large, and isn't given as a value. It has hardly been tested at this nucleus, and may be several times off.", "Spin–orbit coupling is left out, which can move the gradients at and beside Ir. In our tests it moved some heavy elements' by next to nothing, and Bi's in Bi₂Se₃ by over half.", "The gradients are those of the magnetic state, whose order, uneven filling of the orbitals or slight distortion can give a site a gradient or an asymmetry that the structure's symmetry forbids."], "caution": "The crystal's structure or ground state is in some doubt; see the notes after the results.", "structure": {"cell": {"a": 5.056, "c": 4.963}, "sites": [["Ti", "1a", 0, 0, 0], ["Ti", "4k", 0.2498, 0.5, 0.2465], ["Nb", "1d", 0, 0, 0.5], ["Ir", "2g", 0, 0.5, 0.7474]], "relaxed_in": "r²SCAN", "starting_structure": "a calculated one from the Open Quantum Materials Database"}, "values": {"sites": {"Ir": {"isomer_shift_mm_per_s": 1.98, "quadrupole_splitting_mm_per_s": -0.67, "Vzz_1e21_V_per_m2": -4.36, "asymmetry": 0.02, "Vzz_axis": "at right angles to c", "contact_hyperfine_field_T": null}}}, "ground_state": {"method": "r²SCAN", "program": "dft", "energy_above_hull_meV_per_atom": 0, "magnetic_order": "antiferromagnetic", "kind_of_order_is_decided_in_this_method": false}, "notes_on_the_results": {"notes": ["The parameters are for atoms at rest. Velocities are for the γ ray of 73 keV. The splitting has the sign of eQVzz, for the ground level's tabulated quadrupole moment Q of +751 mb (Stone, IAEA, INDC(NDS)-0833, 2021).", "At Ir the calculation gives a contact hyperfine field of size 8.8 T.", "By Löwdin's projections in the DFT code, Ir's d orbitals hold 7.94 electrons, and dxy + dx²−y² − (dxz + dyz)/2 − dz² is +0.02, with z along the axis of Vzz. These counts move charge from anions to cations, so they compare only between sites with like neighbours, and to about 0.03 electron. A positive imbalance makes Vzz more positive, but uneven p orbitals, which aren't counted, often outweigh it.", "The isomer shift is against Ir metal, from the density at the nucleus by a straight line that is fitted to the measured shifts of 7 sites. So few sites make the known error itself unsure, and five of them are complex ions, which we calculated in salts of our own choice.", "The remaining notes are on the crystal's structure and ground state.", "The magnetic order is undecided, since the lowest states are too close to rank with confidence. DFT often gives a metal weak moments that the real one lacks, so this one's may not be real."]}, "run_times": {"this_property": ["r²SCAN single point with electric field gradients (16 atoms, 810 k-points, spin-polarised): 1.8 min on 16 vCPUs (Intel Xeon).", "r²SCAN single point with electric field gradients on a coarser k-mesh as a check (16 atoms, 384 k-points, spin-polarised): 2.9 min on 4 vCPUs (Intel Xeon).", "r²SCAN single point (16 atoms, 384 k-points, spin-polarised): 94 s on 16 vCPUs (AMD EPYC).", "Together these used 66 vCPU-minutes."]}}